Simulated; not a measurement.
{"formula": "CoPt9Ga2", "space_group": "P4/mmm", "property": "relaxed structure and formation energy", "method": {"name": "r²SCAN", "program": "our DFT code", "known_error": "On magnetic metals in our tests, it missed measured formation enthalpies by 0.08 eV per atom and volumes by 2% on average. Its competing phases and elements may have used any of our builds. Put on one zero, their energies agreed within 0.13 meV per atom in nine of ten, but about one magnetic run in fifty ended in another state."}, "notes": ["A learned potential took the relaxation's first steps, and DFT finished it. No distortion of lower symmetry was looked for, except any that an order of spins or orbitals brings, so the crystal may be unstable against one.", "The values with spin–orbit coupling rest on a further run, with no atom moved and the spins started along c. All the others leave it out. In our tests on six compounds, our DFT code and VASP differed by 0.01 eV per atom on average in the coupling's effect on the formation energy.", "The hull is built from a list of measured and predicted phases of these elements, in the same method. Most of those were relaxed by a learned potential and then loosely by DFT, which in a few left the potential's cell as it was.", "In our tests the cohesive energies of 22 transition metals missed by 0.4 eV per atom on average, and a compound carries its elements' errors in proportion.", "The states at the Fermi level are averaged over about 0.1 eV.", "A label such as Pt1 counts that element's sites, in the structure's order.", "The formation energy is relative to ferromagnetic fcc Co (lower in r²SCAN than its usual form), fcc Pt and α-Ga.", "Our list of phases has no other structure of this formula, so none was compared.", "r²SCAN puts the magnetic metals Cr, Fe and Co too low in energy beside many of their compounds, so one that has been made can seem unstable, most of all where that element is among its competing phases. In our tests, the formation energies of CoSb, Co₂P, Zr₂Co, HfCo₂, FeGe, FeSi and Cr₃Si lay about 0.1 to 0.2 eV per atom above measured ones, but those of Pt's alloys with Cr or Fe (CrPt₃, FePt, FePt₃ and Fe₃Pt) lay about as far below.", "r²SCAN can give a metal moments that are too large, or that the real one lacks, and can choose the wrong order."], "values": {"formation_energy_eV_per_atom": -0.341, "energy_above_hull_meV_per_atom": 23, "cohesive_energy_eV_per_atom": 5.47, "band_gap_eV": 0.0, "states_at_fermi_level_per_eV_per_atom": 0.71, "unenhanced_sommerfeld_coefficient_mJ_per_K2_per_mol_of_atoms": 1.68, "density_g_per_cm3": 18.27, "volume_Å3_per_atom": 14.8, "magnetic_order": "ferromagnetic", "kind_of_order_is_decided_in_this_method": true, "net_moment_μB_per_formula_unit": 3.61, "formation_energy_with_spin_orbit_eV_per_atom": -0.314, "band_gap_with_spin_orbit_eV": 0.0, "states_at_fermi_level_with_spin_orbit_per_eV_per_atom": 0.7, "dimensions_of_bonding": 3, "is_polar": false, "nearest_neighbours_Å": {"Co–Pt": 2.73, "Pt–Pt": 2.73, "Pt–Ga": 2.75}, "neighbours": {"Co": "12 Pt (8 at 2.73 and 4 at 2.75 Å) [cuboctahedron]", "Pt1": "8 Pt at 2.73 Å and 4 Co at 2.75 Å [cuboctahedron]", "Pt2": "8 Pt (4 at 2.75 and 4 at 2.76 Å) and 4 Ga at 2.76 Å [cuboctahedron]", "Pt3": "4 Ga at 2.75 Å and 8 Pt (4 at 2.76 and 4 at 2.77 Å) [cuboctahedron]", "Pt4": "2 Co at 2.73 Å, 8 Pt (2 at 2.73, 4 at 2.75 and 2 at 2.77 Å) and 2 Ga at 2.78 Å [cuboctahedron]", "Ga": "12 Pt (4 at 2.75, 4 at 2.76 and 4 at 2.78 Å) [cuboctahedron]"}, "shortest_distances_of_other_pairs_Å": {"Co–Co": 3.89, "Ga–Ga": 3.89, "Co–Ga": 3.9}, "lowest_mixture_of_other_formulas": [{"formula": "Pt3Ga", "space_group": "P4/mbm", "share_of_atoms": 0.667, "formation_energy_eV_per_atom": -0.48, "structure_is_from": "the Materials Project"}, {"formula": "Co2Pt7", "space_group": "Fmmm", "share_of_atoms": 0.25, "formation_energy_eV_per_atom": -0.123, "structure_is_by_analogy": true}, {"formula": "CoPt2", "space_group": "I4/mmm", "share_of_atoms": 0.083, "formation_energy_eV_per_atom": -0.152, "structure_is_from": "Alexandria"}], "energy_above_that_mixture_meV_per_atom": 23}, "structure": {"cell": {"a": 3.894, "c": 11.711}, "sites": [["Co", "1a", 0, 0, 0], ["Pt", "1c", 0.5, 0.5, 0], ["Pt", "2e", 0, 0.5, 0.5], ["Pt", "2h", 0.5, 0.5, 0.3324], ["Pt", "4i", 0, 0.5, 0.1639], ["Ga", "2g", 0, 0, 0.3329]], "relaxed_in": "r²SCAN", "before_relaxation": {"source": "a calculated one from the Alexandria database", "space_group": "P4/mmm", "cell": {"a": 3.927, "c": 11.799}, "sites": [["Co", "1a", 0, 0, 0], ["Pt", "1c", 0.5, 0.5, 0], ["Pt", "2e", 0, 0.5, 0.5], ["Pt", "2h", 0.5, 0.5, 0.3319], ["Pt", "4i", 0, 0.5, 0.1629], ["Ga", "2g", 0, 0, 0.3323]]}}, "run_times": {"relaxation_and_ground_state": ["The learned potential PET-OMat, first guess at the structure, which DFT may not use (12 atoms): 12 s on 4 vCPUs (AMD EPYC).", "Our DFT code, r²SCAN single point, 4 runs (12 atoms): from 12 s (256 k-points, light settings) to 24 s (324 k-points, spin-polarised, light settings) on 4 vCPUs, summing to 72 s.", "Our DFT code, r²SCAN single point, 10 runs (spin-polarised): from 10 s (12 atoms, 486 k-points) to 65 s (48 atoms, 200 k-points) on 16 vCPUs, summing to 4.7 min.", "Our DFT code, r²SCAN relaxation (12 atoms, 200 k-points, spin-polarised, 4 steps): 10 s on 16 vCPUs (AMD EPYC).", "Our DFT code, r²SCAN single point with band energies (12 atoms, 800 k-points, bands at 126 k-points, spin-polarised): 29 s on 16 vCPUs (AMD EPYC).", "Our DFT code, r²SCAN single point with density of states (12 atoms, 128 k-points, 1,024-point k-mesh for the density of states, spin-polarised): 12 s on 16 vCPUs (AMD EPYC).", "Our DFT code, r²SCAN+SOC single point with density of states (12 atoms, 128 k-points, 1,024-point k-mesh for the density of states): 93 s on 16 vCPUs (Intel Xeon).", "Together these used 2.0 vCPU-hours."]}}